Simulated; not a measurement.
{"title": "Selective deposition: binding and first reactions of MoO₂Br₂ [dibromodioxomolybdenum] on bare TiN(100)", "notation": "A star marks what is bound to the surface.", "series": [{"series": "Selective deposition: MoO₂Br₂ [dibromodioxomolybdenum] on each surface", "what_changes": "the surface"}, {"series": "Selective deposition: each precursor on bare TiN(100)", "what_changes": "the precursor"}], "method": {"slab": "The slab was cut from the bulk crystal, with 4 atomic layers. The lowest 2 are held at the bulk's places. For this record DFT relaxed all but the 52 held atoms of the slab's 104 (Ti₅₂N₅₂), in a periodic cell of 10.77 by 10.77 Å at 90° (1.16 nm²) that is 25 Å high.", "dft": "Plane-wave PAW DFT, with a cutoff of 540 eV (around which the plane waves fade out), a 3×3 mesh of k-points centred on Γ, Gaussian smearing of 0.2 eV and a dipole correction. Each gas is one molecule in a box, at the same cutoff. Structures were converged on r²SCAN+rVV10's own forces, to 0.03 eV/Å unless a doubt says otherwise, by our optimiser, in which a learned potential only chooses the next point. Each energy is then a single point with a search for lower electronic states, magnetic ones included. The values in optB88-vdW, rev-vdW-DF2 and RPBE are such single points on r²SCAN+rVV10's structures, and not those methods' own minima or saddles. RPBE has no dispersion term, so can put a state that dispersion binds, as it does a large adsorbed molecule, far too high.", "search_for_poses": "Poses of the whole molecule were proposed by the learned potential PET-MAD-S 1.6.0 and another learned potential, from 208 starts and by brief heating. DFT relaxed 4 of the lowest. The bound state is the lowest that stayed whole, of those and of the reactions' own starts, and a lower one may exist.", "search_for_reactions": "The sorts of reaction were chosen by rule, from the molecule's groups and the face's sites. Each was searched with the potential PET-MAD (PET-MAD-S 1.6, learned from r²SCAN without spin), with D3(BJ) added, from many docked starts at a few sites of each kind and from the lowest poses, by climbing from half-made bonds and by driving them. DFT followed the likeliest paths of the likeliest sorts, going by their tops and by how firmly their products are held. A product is its own path's, and a lower one may lie at another site. A saddle has a negative curvature in DFT, and was followed down on both sides. No barrier was searched for between the gas, the bound state and a path's own start. A lower path, or another reaction altogether, may exist.", "warnings": "The optimiser's points go through the program's interface for dynamics, which can warn of a trajectory's energy whenever the search jumps to an unrelated structure. A real change of electronic state at a given structure shows against its single point, and is then listed as a doubt.", "states": "All of these are r²SCAN+rVV10's, unless a key names another method. An atom's number is its place in the cell, and a bonded neighbour is any atom within about 1.3 times the sum of the covalent radii, which at a saddle can be a mere contact. Energies count from the surface before the step, with any arriving gas far away. An imaginary wavenumber is from DFT's curvature along a direction that the optimiser's model gave, so its size is a lower limit. Where a molecule has no bound empty level, its LUMO is a state of its box. A d band's centre is taken from 10 eV below the Fermi level to 5 eV above. The dipole is the whole cell's, and is positive where its positive end is on top. Lists of vibrations hold the other atoms still, and so can give a smaller imaginary one. Positions are those of the molecule and the atoms that hold it, with the vacuum along +z."}, "known_errors": ["This method's transition states missed our check against measurements: r²SCAN+rVV10 put 18 of 19, mostly of small molecules on silicon and metals, lower against the gas than experiments do, and was off by 0.38 eV on average (76% of their mean size, or 3.7 decades in a rate at 250 °C), and rev-vdW-DF2 by 0.30 eV (59%). A second check judged r²SCAN+rVV10's mean errors by pass marks that we fixed beforehand. Its measurements are mostly of small molecules, and its desorptions mostly of weakly bound ones, near 200 K. The 55 free-energy barriers to desorption from metals were 22% off, mostly too high, which passes, but is no better than guessing one value for all (rev-vdW-DF2 was 30% off, mostly too low, and misses). Without Au and Ag r²SCAN+rVV10's error is 32%, which would miss. The 31 on bare oxides and graphite were 18% off, which passes (rev-vdW-DF2 was 29% off, and misses). The 20 prefactors of desorption were 1.5 decades off, mostly too high, which only just passes, but is no better than guessing one value for all. The 16 free-energy barriers to a first reaction on metals were 26% off, mostly too low, which misses (rev-vdW-DF2 was 26% off, mostly too low, and misses). The 14 free-energy barriers to a layer's decomposition on metals were 51% off, mostly too high, which misses, and is no better than guessing one value for all (rev-vdW-DF2 was 50% off, and misses). The worst was four times too high, in a perfect layer that left its fragments no free site, and 3 more layers gave no value. The 10 chances that a precursor reacts at a collision were 4.2 decades off, too high in 8, which misses, and is no better than guessing one value for all (rev-vdW-DF2 was 4.0 decades off, too high in 8, and misses). About half of those references are our estimates from the dose that saturates a face, whereas the calculation is for its best site. The 12 chances that H₂ or CH₄ reacts at a collision with a metal were 1.6 decades off, too high in 12, which passes (rev-vdW-DF2 was 1.0 decades off, too high in 10, and passes). The 43 full layers' densities were 27% off, which misses. On metals the outcome was right for 42 of 43 molecules that react on heating, and 18 of 27 that leave whole, which misses. Another 5 of its slowest cases hadn't ended. No rate was checked for a precursor of Mo, Ru or Hf, on a native oxide, or for any precursor on a layer.", "In r²SCAN+rVV10, 39 bound states moved by 0.02 eV on average (1% of the binding), and by 0.2 eV at most. The tops of 34 fastest reactions moved by 0.11 eV (11% of the barrier): four were lower by 0.1 to 0.5 eV, and three were higher, the worst by 0.8 and 1.2 eV. Once a slower reaction's top fell by 0.5 eV, which made it the fastest. Both searches share their potentials and their rules for sites, so they can miss the same path.", "Outside the rates, energies are electronic ones, extrapolated to no smearing, with no zero-point, thermal or entropy terms and no spin–orbit coupling. They hold for this slab and coverage, and the slab's size wasn't varied for this case.", "The face is one ideal slab, without steps, defects or impurities other than any that its description names, and it carries one such molecule in each cell.", "These are calculated steps on ideal slabs, and no forecast of whether or where a film grows, even where the methods agree. A rule that we built on such steps called 22 of 50 published cases of selective deposition rightly (44%), where always saying “no selectivity” gets 25."], "binding": {"value": {"quantity": "adsorption energy, which is negative where it binds. With its sign turned it's the barrier to desorption, if none lies in the way of adsorption", "eV": {"r²SCAN+rVV10": -4.87, "optB88-vdW": -4.35, "rev-vdW-DF2": -4.15, "RPBE": -2.4}, "agreement": "The slab's 3 methods with dispersion agree on the sign, and span 0.72 eV, or 15% of r²SCAN+rVV10's value. RPBE, without dispersion, has the same sign as r²SCAN+rVV10."}, "relaxed_poses_above_the_lowest_in_r²SCAN+rVV10_eV": "0.00, 0.00, 0.00, 0.49 (it reacted). These are the relaxations' own energies, before any search for a lower magnetic state.", "held_by": "2 bonds between its O and the face's Ti, 1 bond between its Mo and the face's N and 2 bonds between its Br and the face's Ti", "shortest_distances_Å": {"its O to the face's Ti": 1.9, "its Mo to the face's N": 2.03, "its Br to the face's Ti": 2.62}, "its_most_stretched_bond": "Mo–Br, by 12%", "states": {"the surface alone": {"bonded_neighbours_Å": {"Ti80": "N67 2.00, N92 2.12, N102 2.12, N93 2.12, N94 2.12", "Ti81": "N68 2.00, N103 2.12, N94 2.12, N98 2.12, N102 2.12"}, "bader_charges_e": {"Ti80": 1.84, "Ti81": 1.84}, "work_function_eV": 2.79, "d_band_centres_from_the_fermi_level_eV": {"Ti80": 0.6, "Ti81": 0.6}, "dipole_e_Å": -0.14}, "the free molecule": {"bonded_neighbours_Å": {"Mo105": "O107 1.68, O106 1.68, Br108 2.39, Br109 2.39", "O106": "Mo105 1.68", "O107": "Mo105 1.68"}, "bader_charges_e": {"Mo105": 2.33, "O106": -0.75, "O107": -0.75}, "homo_lumo_gap_eV": {"r²SCAN+rVV10": 3.8}}, "the bound molecule": {"bonded_neighbours_Å": {"Ti80": "O106 1.91, N93 2.11, N92 2.13, N94 2.16, N102 2.17, N67 2.27", "Ti81": "O107 1.90, N103 2.11, N98 2.13, N94 2.16, N102 2.17, N68 2.27", "Mo105": "O106 1.86, O107 1.86, N102 2.03, Br108 2.68, Br109 2.68", "O106": "Mo105 1.86, Ti80 1.91", "O107": "Mo105 1.86, Ti81 1.90"}, "bader_charges_e": {"Ti80": 1.94, "Ti81": 1.94, "Mo105": 1.76, "O106": -1.03, "O107": -1.03, "sum over the atoms from the gas": -1.55}, "work_function_eV": 4.17, "dipole_e_Å": -1.04}}, "vibrations": {"method": "r²SCAN+rVV10, harmonic, with imaginary wavenumbers written as negative", "moving_atoms": "Br2MoNO2", "zero_point_energy_less_the_reactants_eV": 0.03, "wavenumbers_per_cm": [703, 685, 678, 502, 500, 440, 376, 292, 248, 221, 166, 164, 125, 109, 103, 79, 63, 50]}, "positions_Å": "N67 10.77 10.77 10.26; N68 8.28 12.43 10.26; Ti79 9.13 8.23 12.42; Ti80 10.80 10.77 12.52; Ti81 8.27 12.46 12.52; Ti89 6.57 9.93 12.42; N92 11.21 8.68 12.32; N93 12.87 11.19 12.35; N94 10.38 12.87 12.30; N98 6.19 12.03 12.32; N102 8.69 10.34 12.35; N103 7.86 14.52 12.35; Mo105 8.87 10.61 14.36; O106 10.72 10.82 14.43; O107 8.35 12.40 14.43; Br108 6.35 9.99 15.03; Br109 9.28 8.05 15.03"}, "reactions": [{"sort": "scission of its Mo–Br bond", "equation": "MoO₂Br₂ → MoO₂Br* + Br*", "reacting_bonds": {"where_the_path's_search_began": "with the molecule's Mo brought to an N atom bonded to five Ti, and its Br to a Ti atom bonded to five N", "bonds_to_break": ["Mo105–Br109"], "pairs_that_the_search_drew_together": ["Mo105–N100", "Br109–Ti90"]}, "outcome": "One saddle was found on the path.", "values": [{"quantity": "barrier, from the bound molecule to the highest saddle", "eV": {"r²SCAN+rVV10": 0.67, "optB88-vdW": 0.64, "rev-vdW-DF2": 0.67, "RPBE": 0.58}, "agreement": "The slab's 3 methods with dispersion span 0.03 eV, or 4% of r²SCAN+rVV10's value."}, {"quantity": "energy of the highest saddle, from the reactants apart", "eV": {"r²SCAN+rVV10": -4.2, "optB88-vdW": -3.71, "rev-vdW-DF2": -3.48, "RPBE": -1.82}, "agreement": "The slab's 3 methods with dispersion agree on the sign, and span 0.72 eV, or 17% of r²SCAN+rVV10's value. RPBE, without dispersion, has the same sign as r²SCAN+rVV10."}, {"quantity": "reaction energy with all the products on the surface, from the reactants apart", "eV": {"r²SCAN+rVV10": -4.33, "optB88-vdW": -3.83, "rev-vdW-DF2": -3.59, "RPBE": -2.04}, "agreement": "The slab's 3 methods with dispersion agree on the sign, and span 0.74 eV, or 17% of r²SCAN+rVV10's value. RPBE, without dispersion, has the same sign as r²SCAN+rVV10."}], "states": [{"state": "the path's start", "is": "a minimum", "energy_eV": -4.87, "lengths_Å": {"Mo105–Br109": 2.68, "Mo105–N100": 2.03, "Br109–Ti90": 2.62}, "bonded_neighbours_Å": {"Ti90": "N98 2.09, N103 2.13, N99 2.14, N77 2.15, N100 2.15, Br109 2.62", "N100": "Ti65 1.98, Ti90 2.15, Ti87 2.15, Ti88 2.17, Ti91 2.17, Mo105 2.03", "Mo105": "O107 1.86, O106 1.86, N100 2.03, Br109 2.68, Br108 2.69", "Br109": "Ti90 2.62, Mo105 2.68"}, "bader_charges_e": {"Ti90": 1.86, "N100": -1.76, "Mo105": 1.76, "Br109": -0.62, "sum over the atoms from the gas": -1.55}, "work_function_eV": 4.17, "dipole_e_Å": -1.05, "other_bonds_since_the_reactants": "Ti87–Br108, Ti88–O106 and Ti91–O107 formed"}, {"state": "the saddle", "is": "a saddle", "energy_eV": -4.2, "lengths_Å": {"Mo105–Br109": 4.06, "Mo105–N100": 2.06, "Br109–Ti90": 3.0}, "imaginary_wavenumber_per_cm": 35, "bonded_neighbours_Å": {"Ti90": "N98 2.03, N77 2.05, N103 2.12, N99 2.14, N100 2.18, Br109 3.00", "N100": "Ti65 2.05, Ti91 2.14, Ti87 2.15, Ti90 2.18, Ti88 2.23, Mo105 2.06", "Mo105": "O106 1.80, O107 1.86, N100 2.06, Br108 2.55", "Br109": "Ti81 2.73, Ti90 3.00"}, "bader_charges_e": {"Ti90": 1.85, "N100": -1.75, "Mo105": 1.69, "Br109": -0.68, "sum over the atoms from the gas": -1.63}, "work_function_eV": 4.34, "dipole_e_Å": -1.16, "other_bonds_since_the_reactants": "Ti81–Br109, Ti87–Br108, Ti88–O106 and Ti91–O107 formed"}, {"state": "the path's end", "is": "a minimum", "energy_eV": -4.33, "lengths_Å": {"Mo105–Br109": 5.15, "Mo105–N100": 2.08, "Br109–Ti90": 3.95}, "bonded_neighbours_Å": {"Ti90": "N77 1.99, N98 2.03, N103 2.11, N99 2.13, N100 2.15", "N100": "Ti65 2.08, Ti91 2.13, Ti87 2.15, Ti90 2.15, Ti88 2.24, Mo105 2.08", "Mo105": "O106 1.80, O107 1.87, N100 2.08, Br108 2.54", "Br109": "Ti81 2.50"}, "bader_charges_e": {"Ti90": 1.84, "N100": -1.74, "Mo105": 1.67, "Br109": -0.66, "sum over the atoms from the gas": -1.63}, "work_function_eV": 4.4, "dipole_e_Å": -1.19, "other_bonds_since_the_reactants": "Ti81–Br109, Ti87–Br108, Ti88–O106 and Ti91–O107 formed"}], "vibrations_at_its_top": {"method": "r²SCAN+rVV10, harmonic, with imaginary wavenumbers written as negative", "moving_atoms": "Br2MoNO2", "zero_point_energy_less_the_reactants_eV": 0.02, "wavenumbers_per_cm": [782, 694, 614, 513, 447, 439, 358, 289, 244, 194, 183, 136, 119, 106, 78, 75, 51, -20]}, "positions_Å": {"the saddle": "Ti65 5.40 5.39 10.35; N77 5.80 3.32 10.26; Ti81 8.28 1.65 12.38; Ti87 3.29 4.96 12.40; Ti88 4.96 7.50 12.50; Ti90 5.85 3.19 12.30; Ti91 7.48 5.80 12.53; N98 6.18 1.19 12.27; N99 3.73 2.86 12.36; N100 5.41 5.31 12.39; N103 7.90 3.75 12.25; Mo105 5.48 5.93 14.36; O106 5.05 7.68 14.48; O107 7.34 5.83 14.42; Br108 3.35 4.74 15.11; Br109 7.25 2.30 14.81", "the path's end": "Ti65 5.40 5.40 10.32; N77 5.80 3.32 10.24; Ti81 8.31 1.64 12.45; Ti87 3.28 4.96 12.38; Ti88 4.96 7.51 12.50; Ti90 5.82 3.21 12.23; Ti91 7.47 5.80 12.55; N98 6.20 1.22 12.35; N99 3.73 2.87 12.34; N100 5.40 5.31 12.39; N103 7.87 3.72 12.30; Mo105 5.45 5.98 14.36; O106 5.05 7.73 14.48; O107 7.30 5.78 14.44; Br108 3.39 4.69 15.11; Br109 8.26 1.70 14.95"}}], "other_sorts_that_were_searched": [{"sort": "scission of its Mo–O bond", "equation": "MoO₂Br₂ → MoOBr₂* + O*", "outcome": "The potential ranked it behind those above, so DFT didn't follow it."}], "rates": {"about": "Rates are by transition-state theory, from each named method's energies on r²SCAN+rVV10's structures, with a value for each temperature. The spread is the range of the methods' logarithms. rev-vdW-DF2 and optB88-vdW are close kin, so their agreement shows little. Gases are ideal, with their translation, rigid rotation, symmetry number and spin. Calculated vibrations are r²SCAN+rVV10's harmonic ones, of the whole molecule and of the surface's light atoms that it engages. A small imaginary one counts as real, and any under 50 cm⁻¹ is raised to that. Every site is taken to cover 0.2 nm², to match the calculated one, to ignore its neighbours and to trap each molecule that strikes it while it's empty. Desorption follows from that by detailed balance. “At once” marks a constant over kT/h, about 10¹³ s⁻¹, where this theory fails and no spread is given. A reaction's rate is how fast an unreacted site is converted for good, if that were its only reaction. A product can fall back until its by-product leaves, or until a further step uses it up, which is assumed to take a second. Only the time that a site spends unreacted is counted, so a rate can exceed that step's. The rate includes the wait for a molecule, so it can't exceed the collisions, and methods that all reach that limit may still differ on the barrier. Tunnelling, other conformers and a weakly bound molecule's free gliding are left out, so the spread isn't the whole error. These are single steps on an ideal face, and not rates of growth.", "celsius": [150, 250, 350, 450], "gas_pressure_Pa": 10, "log10_collisions_with_a_site_per_second": [4.2, 4.1, 4.1, 4.1], "the_whole_molecule": {"vibrations": "calculated", "entropy_of_adsorption_J_per_mol_K_at_250_C_and_1_bar": -207, "desorption": {"log10_prefactor_per_second_at_250_C": 18.7, "arrhenius_activation_energy_eV_at_250_C": {"r²SCAN+rVV10": 4.77, "rev-vdW-DF2": 4.05, "optB88-vdW": 4.25}, "log10_rate_constant_per_second": {"r²SCAN+rVV10": [-38.1, -27.2, -19.9, -14.6], "rev-vdW-DF2": [-29.5, -20.3, -14.0, -9.5], "optB88-vdW": [-31.9, -22.2, -15.7, -11.0], "spread": [8.6, 6.9, 5.9, 5.1]}}, "log10_share_of_sites_taken_if_it_did_not_react": {"r²SCAN+rVV10": [0.0, 0.0, 0.0, 0.0], "rev-vdW-DF2": [0.0, 0.0, 0.0, 0.0], "optB88-vdW": [0.0, 0.0, 0.0, 0.0], "spread": [0.0, 0.0, 0.0, 0.0]}}, "reactions": [{"equation": "MoO₂Br₂ → MoO₂Br* + Br*", "note": "By r²SCAN+rVV10 at 150 °C its product mostly falls back, so its rate rests on the assumed further step, and would be higher if that is quicker.", "vibrations": "calculated", "over_its_transition_state_from_the_bound_molecule": {"log10_prefactor_per_second_at_250_C": 12.6, "arrhenius_activation_energy_eV_at_250_C": {"r²SCAN+rVV10": 0.67, "rev-vdW-DF2": 0.67, "optB88-vdW": 0.64}, "log10_rate_constant_per_second": {"r²SCAN+rVV10": [4.6, 6.1, 7.2, 7.9], "rev-vdW-DF2": [4.6, 6.1, 7.2, 7.9], "optB88-vdW": [4.9, 6.4, 7.4, 8.1], "spread": [0.3, 0.3, 0.2, 0.2]}}, "log10_reverse_rate_constant_per_second": {"r²SCAN+rVV10": [10.5, 10.8, 11.0, 11.1], "rev-vdW-DF2": [10.8, 11.0, 11.2, 11.3], "optB88-vdW": [10.6, 10.9, 11.1, 11.2], "spread": [0.3, 0.2, 0.2, 0.2]}, "log10_rate_of_first_reaching_its_product_per_site_per_second": {"r²SCAN+rVV10": [4.0, 4.1, 4.1, 4.1], "rev-vdW-DF2": [4.0, 4.1, 4.1, 4.1], "optB88-vdW": [4.1, 4.1, 4.1, 4.1], "spread": [0.1, 0.0, 0.0, 0.0]}, "log10_rate_per_site_per_second": {"r²SCAN+rVV10": [-5.9, -4.6, -3.8, -3.2], "rev-vdW-DF2": [-6.1, -4.9, -4.0, -3.4], "optB88-vdW": [-5.7, -4.5, -3.7, -3.1], "spread": [0.4, 0.4, 0.3, 0.3]}}]}, "run_times": ["placing of the adsorbate's starts, by geometry alone: 3 s on 4 vCPUs (AMD EPYC).", "relaxations with a learned potential, and not DFT, 2 runs (109 atoms): 1 to 17 s each on one shared H100.", "anneals by molecular dynamics, and relaxations with a learned potential, and not DFT, 2 runs (109 atoms): 18 to 66 s each on one shared H100.", "search for poses with the learned potential PET-MAD-S 1.6.0 and D3 (109 atoms): 647 s on 16 vCPUs (Intel Xeon).", "r²SCAN+rVV10 relaxation, with the learned potential PET-MAD choosing the steps, 5 runs (104 to 109 atoms): 124 to 924 s each on 16 vCPUs (AMD EPYC).", "r²SCAN+rVV10 single point, with a search for lower electronic states, 5 runs (104 to 109 atoms): 737 to 1,530 s each on 16 vCPUs (AMD EPYC).", "r²SCAN+rVV10 relaxation of a molecule in the DFT code, with the learned potential PET-MAD choosing the steps (5 atoms): 19 s on 8 vCPUs (AMD EPYC).", "r²SCAN+rVV10 single point of a molecule in the DFT code, with a search for lower electronic states (5 atoms): 58 s on 8 vCPUs (Intel Xeon).", "search for the step's paths with the learned potential PET-MAD and D3(BJ), 2 runs (109 atoms): 3,125 to 3,617 s each on 16 vCPUs (AMD EPYC).", "r²SCAN+rVV10 search for saddles and their ends in the DFT code, with the learned potential PET-MAD choosing the steps (109 atoms): 5,336 s on 16 vCPUs (AMD EPYC).", "rev-vdW-DF2 single point of a molecule in the DFT code, with a search for lower electronic states (5 atoms): 26 s on 8 vCPUs (AMD EPYC).", "optB88-vdW single point of a molecule in the DFT code, with a search for lower electronic states (5 atoms): 45 s on 8 vCPUs (Intel Xeon).", "RPBE single point of a molecule in the DFT code, with a search for lower electronic states (5 atoms): 24 s on 8 vCPUs (AMD EPYC).", "rev-vdW-DF2 single point, with a search for lower electronic states, 2 runs (104 to 109 atoms): 348 to 674 s each on 16 vCPUs (AMD EPYC).", "optB88-vdW single point, with a search for lower electronic states, 2 runs (104 to 109 atoms): 336 to 547 s each on 16 vCPUs (AMD EPYC).", "RPBE single point, with a search for lower electronic states, 2 runs (104 to 109 atoms): 384 to 522 s each on 16 vCPUs (AMD EPYC).", "rev-vdW-DF2 single points on 3 structures in the DFT code, with a search for lower electronic states (109 atoms): 1,677 s on 16 vCPUs (AMD EPYC).", "optB88-vdW single points on 3 structures in the DFT code, with a search for lower electronic states (109 atoms): 1,613 s on 16 vCPUs (AMD EPYC).", "RPBE single points on 3 structures in the DFT code, with a search for lower electronic states (109 atoms): 1,892 s on 16 vCPUs (AMD EPYC).", "r²SCAN+rVV10 force constants by finite differences in the DFT code, 5 runs (104 to 109 atoms): 284 to 2,582 s each on 16 vCPUs (AMD EPYC).", "r²SCAN+rVV10 force constants by finite differences in the DFT code (5 atoms): 104 s on 8 vCPUs (AMD EPYC)."]}